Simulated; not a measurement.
{"material": "amorphous Ti₀.₈Sc₀.₂O₁.₉ on 4H-SiC", "family": "amorphous insulators on GaN and silicon carbide", "design": {"channel": "4H-SiC", "host": "Ti", "guest": "Sc", "share": 0.2, "nitrogen": 0}, "what": "one periodic stack of amorphous Ti₀.₈Sc₀.₂O₁.₉ and 4H-SiC(0001), with two interfaces", "formula": "Sc6Ti24C120H24O69Si120", "method": "Quenched from the melt with the learned potential PET-MAD, and partly relaxed in r²SCAN with the channel's inner planes held. The barriers use this stack's line-up, HSE06 edges for the channel, and dielectric-dependent PBE0 edges for the vibrating glass. The channel is two mirrored halves, whose backs are capped with hydrogen and face each other across a gap.", "check_against_measurements": {"summary": "Barriers for holes were compared with 18 photoemission values from three groups, mostly of simple oxides on GaN. A change of insulator within one group's values was 0.63 eV off, against 1.03 eV for predicting no change, but among the metal oxides alone it was hardly better than predicting no change. Barriers for electrons failed the same check (1.6 eV off, no better than no change), and oxynitrides, the interface's own dipole and the other properties are unchecked.", "properties": {"barrier for holes": {"bar": "missed, with an error in a change of 0.63 eV, where 0.5 was allowed and predicting no change gives 1.03", "least_change_taken_as_resolved": "0.65 eV"}}, "failed": {"barrier for electrons": "an error in a change of 1.63 eV, against a bar of 0.50 and 1.60 for predicting no change"}}, "known_limit": "Against 12 measured cases on GaN and SiC, ten of this method's conduction edges were within about 0.8 eV, as often high as low. MgO's was about 3 eV too low, and that of an oxide of Al and Ti 1.5 eV too high. So a change in the barrier for electrons between insulators was no better than predicting none.", "caveats": ["By our own rule, a cell is partly crystallised if its cations' strongest Bragg peak is over half a perfect crystal's. Glassy ones have 0.15 to 0.4 of it, and some lie between.", "The hybrid's gaps of these glasses can miss those of real films by about 2 eV either way. Silica's is 9.9 eV against a measured 8.9 (Afanas'ev and Stesmans, 2000), and MgO's barriers on GaN are 2.3 eV for holes and 0.1 for electrons, against a measured 1.2 and 2.8 (Supardan and colleagues, 2019)."], "quench_ps": 13.8, "partly_crystallised": false, "strongest_bragg_peak_of_the_cations": 0.31, "barriers_ev": {"electrons": -0.241, "holes": 1.876}, "r2scan_gap_at_one_k_point_ev": 1.58, "largest_force_left_ev_angstrom": 0.052, "structure_from_learned_potential": {"lattice_angstrom": [[9.228, 5.328, 0.0], [-9.228, 5.328, 0.0], [0.0, 0.0, 42.84]], "sites_fractional": [["Si", 0.9985, 0.5026, 0.6397], ["Si", 0.1635, 0.831, 0.6412], ["Si", 0.9978, 0.0034, 0.64], ["Si", 0.1647, 0.3378, 0.6395], ["Si", 0.3287, 0.6667, 0.6405], ["Si", 0.3332, 0.1705, 0.6404], ["Si", 0.4978, 0.5016, 0.6386], ["Si", 0.6652, 0.8357, 0.64], ["Si", 0.5001, 0.003, 0.6412], ["Si", 0.6641, 0.3364, 0.6393], ["Si", 0.8333, 0.6738, 0.6406], ["Si", 0.8322, 0.1669, 0.6387], ["C", 0.1654, 0.6676, 0.6247], ["C", 0.3315, 0.0014, 0.627], ["C", 0.1659, 0.1696, 0.6261], ["C", 0.3319, 0.5027, 0.6251], ["C", 0.4974, 0.8344, 0.6264], ["C", 0.4981, 0.335, 0.6244], ["C", 0.6648, 0.6689, 0.6253], ["C", 0.8311, 0.0002, 0.6243], ["C", 0.6654, 0.1693, 0.6254], ["C", 0.8314, 0.5042, 0.626], ["C", 0.0006, 0.8373, 0.6256], ["C", 0.9978, 0.3351, 0.6248], ["Si", 0.1667, 0.6669, 0.581], ["Si", 0.3329, 0.0001, 0.5818], ["Si", 0.1666, 0.167, 0.5813], ["Si", 0.3329, 0.5006, 0.5809], ["Si", 0.4993, 0.8334, 0.5815], ["Si", 0.4995, 0.3334, 0.5807], ["Si", 0.6665, 0.6672, 0.5811], ["Si", 0.8328, 0.9996, 0.5807], ["Si", 0.6662, 0.167, 0.5811], ["Si", 0.833, 0.501, 0.5813], ["Si", 0.0003, 0.834, 0.5814], ["Si", 0.9997, 0.3338, 0.5809], ["C", 0.1667, 0.5, 0.5664], ["C", 0.3333, 0.8333, 0.5664], ["C", 0.1667, 1.0, 0.5664], ["C", 0.3333, 0.3333, 0.5664], ["C", 0.5, 0.6667, 0.5664], ["C", 0.5, 0.1667, 0.5664], ["C", 0.6667, 0.5, 0.5664], ["C", 0.8333, 0.8333, 0.5664], ["C", 0.6667, 1.0, 0.5664], ["C", 0.8333, 0.3333, 0.5664], ["C", 0.0, 0.6667, 0.5664], ["C", 0.0, 0.1667, 0.5664], ["Si", 0.1667, 0.5, 0.5221], ["Si", 0.3333, 0.8333, 0.5221], ["Si", 0.1667, 1.0, 0.5221], ["Si", 0.3333, 0.3333, 0.5221], ["Si", 0.5, 0.6667, 0.5221], ["Si", 0.5, 0.1667, 0.5221], ["Si", 0.6667, 0.5, 0.5221], ["Si", 0.8333, 0.8333, 0.5221], ["Si", 0.6667, 1.0, 0.5221], ["Si", 0.8333, 0.3333, 0.5221], ["Si", 0.0, 0.6667, 0.5221], ["Si", 0.0, 0.1667, 0.5221], ["C", 0.1667, 0.6667, 0.5074], ["C", 0.3333, 0.0, 0.5074], ["C", 0.1667, 0.1667, 0.5074], ["C", 0.3333, 0.5, 0.5074], ["C", 0.5, 0.8333, 0.5074], ["C", 0.5, 0.3333, 0.5074], ["C", 0.6667, 0.6667, 0.5074], ["C", 0.8333, 0.0, 0.5074], ["C", 0.6667, 0.1667, 0.5074], ["C", 0.8333, 0.5, 0.5074], ["C", 0.0, 0.8333, 0.5074], ["C", 0.0, 0.3333, 0.5074], ["Si", 0.1667, 0.6667, 0.4634], ["Si", 0.3333, 0.0, 0.4634], ["Si", 0.1667, 0.1667, 0.4634], ["Si", 0.3333, 0.5, 0.4634], ["Si", 0.5, 0.8333, 0.4634], ["Si", 0.5, 0.3333, 0.4634], ["Si", 0.6667, 0.6667, 0.4634], ["Si", 0.8333, 0.0, 0.4634], ["Si", 0.6667, 0.1667, 0.4634], ["Si", 0.8333, 0.5, 0.4634], ["Si", 0.0, 0.8333, 0.4634], ["Si", 0.0, 0.3333, 0.4634], ["C", 1.0, 0.5, 0.4488], ["C", 0.1667, 0.8333, 0.4488], ["C", 0.0, 0.0, 0.4488], ["C", 0.1667, 0.3333, 0.4488], ["C", 0.3333, 0.6667, 0.4488], ["C", 0.3333, 0.1667, 0.4488], ["C", 0.5, 0.5, 0.4488], ["C", 0.6667, 0.8333, 0.4488], ["C", 0.5, 1.0, 0.4488], ["C", 0.6667, 0.3333, 0.4488], ["C", 0.8333, 0.6667, 0.4488], ["C", 0.8333, 0.1667, 0.4488], ["Si", 1.0, 0.5, 0.4046], ["Si", 0.1667, 0.8333, 0.4046], ["Si", 0.0, 0.0, 0.4046], ["Si", 0.1667, 0.3333, 0.4046], ["Si", 0.3333, 0.6667, 0.4046], ["Si", 0.3333, 0.1667, 0.4046], ["Si", 0.5, 0.5, 0.4046], ["Si", 0.6667, 0.8333, 0.4046], ["Si", 0.5, 1.0, 0.4046], ["Si", 0.6667, 0.3333, 0.4046], ["Si", 0.8333, 0.6667, 0.4046], ["Si", 0.8333, 0.1667, 0.4046], ["C", 0.1667, 0.6667, 0.3899], ["C", 0.3333, 0.0, 0.3899], ["C", 0.1667, 0.1667, 0.3899], ["C", 0.3333, 0.5, 0.3899], ["C", 0.5, 0.8333, 0.3899], ["C", 0.5, 0.3333, 0.3899], ["C", 0.6667, 0.6667, 0.3899], ["C", 0.8333, 0.0, 0.3899], ["C", 0.6667, 0.1667, 0.3899], ["C", 0.8333, 0.5, 0.3899], ["C", 0.0, 0.8333, 0.3899], ["C", 0.0, 0.3333, 0.3899], ["H", 0.1667, 0.6667, 0.3649], ["H", 0.3333, 0.0, 0.3649], ["H", 0.1667, 0.1667, 0.3649], ["H", 0.3333, 0.5, 0.3649], ["H", 0.5, 0.8333, 0.3649], ["H", 0.5, 0.3333, 0.3649], ["H", 0.6667, 0.6667, 0.3649], ["H", 0.8333, 0.0, 0.3649], ["H", 0.6667, 0.1667, 0.3649], ["H", 0.8333, 0.5, 0.3649], ["H", 0.0, 0.8333, 0.3649], ["H", 0.0, 0.3333, 0.3649], ["Si", 0.0022, 0.5038, 0.9984], ["Si", 0.1664, 0.8331, 0.9991], ["Si", 0.9972, 0.0003, 0.0017], ["Si", 0.1712, 0.3348, 0.9984], ["Si", 0.3379, 0.6709, 0.9998], ["Si", 0.328, 0.1661, 0.9974], ["Si", 0.5012, 0.5062, 0.0009], ["Si", 0.6673, 0.8379, 0.0017], ["Si", 0.5011, 0.004, 0.0002], ["Si", 0.667, 0.335, 0.0001], ["Si", 0.8339, 0.6718, 0.001], ["Si", 0.8315, 0.1689, 0.9988], ["C", 0.1686, 0.6683, 0.0141], ["C", 0.3321, 0.0023, 0.0132], ["C", 0.166, 0.1674, 0.0146], ["C", 0.333, 0.5019, 0.0148], ["C", 0.5004, 0.8376, 0.0154], ["C", 0.4973, 0.334, 0.0129], ["C", 0.667, 0.67, 0.0157], ["C", 0.8332, 0.0043, 0.0151], ["C", 0.6674, 0.1695, 0.0154], ["C", 0.8342, 0.5026, 0.0139], ["C", 0.002, 0.8357, 0.0153], ["C", 0.0019, 0.3353, 0.0124], ["Si", 0.167, 0.6668, 0.0583], ["Si", 0.3329, 0.0006, 0.0581], ["Si", 0.167, 0.1671, 0.0586], ["Si", 0.3328, 0.5001, 0.0587], ["Si", 0.4998, 0.8341, 0.059], ["Si", 0.499, 0.3328, 0.0581], ["Si", 0.6666, 0.6671, 0.0592], ["Si", 0.8333, 0.0012, 0.059], ["Si", 0.667, 0.167, 0.0589], ["Si", 0.8337, 0.5002, 0.0584], ["Si", 0.0007, 0.8337, 0.059], ["Si", 0.0005, 0.3337, 0.0577], ["C", 0.1667, 0.5, 0.0733], ["C", 0.3333, 0.8333, 0.0733], ["C", 0.1667, 1.0, 0.0733], ["C", 0.3333, 0.3333, 0.0733], ["C", 0.5, 0.6667, 0.0733], ["C", 0.5, 0.1667, 0.0733], ["C", 0.6667, 0.5, 0.0733], ["C", 0.8333, 0.8333, 0.0733], ["C", 0.6667, 1.0, 0.0733], ["C", 0.8333, 0.3333, 0.0733], ["C", 0.0, 0.6667, 0.0733], ["C", 0.0, 0.1667, 0.0733], ["Si", 0.1667, 0.5, 0.1175], ["Si", 0.3333, 0.8333, 0.1175], ["Si", 0.1667, 1.0, 0.1175], ["Si", 0.3333, 0.3333, 0.1175], ["Si", 0.5, 0.6667, 0.1175], ["Si", 0.5, 0.1667, 0.1175], ["Si", 0.6667, 0.5, 0.1175], ["Si", 0.8333, 0.8333, 0.1175], ["Si", 0.6667, 1.0, 0.1175], ["Si", 0.8333, 0.3333, 0.1175], ["Si", 0.0, 0.6667, 0.1175], ["Si", 0.0, 0.1667, 0.1175], ["C", 0.1667, 0.6667, 0.1323], ["C", 0.3333, 0.0, 0.1323], ["C", 0.1667, 0.1667, 0.1323], ["C", 0.3333, 0.5, 0.1323], ["C", 0.5, 0.8333, 0.1323], ["C", 0.5, 0.3333, 0.1323], ["C", 0.6667, 0.6667, 0.1323], ["C", 0.8333, 0.0, 0.1323], ["C", 0.6667, 0.1667, 0.1323], ["C", 0.8333, 0.5, 0.1323], ["C", 0.0, 0.8333, 0.1323], ["C", 0.0, 0.3333, 0.1323], ["Si", 0.1667, 0.6667, 0.1763], ["Si", 0.3333, 0.0, 0.1763], ["Si", 0.1667, 0.1667, 0.1763], ["Si", 0.3333, 0.5, 0.1763], ["Si", 0.5, 0.8333, 0.1763], ["Si", 0.5, 0.3333, 0.1763], ["Si", 0.6667, 0.6667, 0.1763], ["Si", 0.8333, 0.0, 0.1763], ["Si", 0.6667, 0.1667, 0.1763], ["Si", 0.8333, 0.5, 0.1763], ["Si", 0.0, 0.8333, 0.1763], ["Si", 0.0, 0.3333, 0.1763], ["C", 1.0, 0.5, 0.1909], ["C", 0.1667, 0.8333, 0.1909], ["C", 0.0, 0.0, 0.1909], ["C", 0.1667, 0.3333, 0.1909], ["C", 0.3333, 0.6667, 0.1909], ["C", 0.3333, 0.1667, 0.1909], ["C", 0.5, 0.5, 0.1909], ["C", 0.6667, 0.8333, 0.1909], ["C", 0.5, 1.0, 0.1909], ["C", 0.6667, 0.3333, 0.1909], ["C", 0.8333, 0.6667, 0.1909], ["C", 0.8333, 0.1667, 0.1909], ["Si", 1.0, 0.5, 0.2351], ["Si", 0.1667, 0.8333, 0.2351], ["Si", 0.0, 0.0, 0.2351], ["Si", 0.1667, 0.3333, 0.2351], ["Si", 0.3333, 0.6667, 0.2351], ["Si", 0.3333, 0.1667, 0.2351], ["Si", 0.5, 0.5, 0.2351], ["Si", 0.6667, 0.8333, 0.2351], ["Si", 0.5, 1.0, 0.2351], ["Si", 0.6667, 0.3333, 0.2351], ["Si", 0.8333, 0.6667, 0.2351], ["Si", 0.8333, 0.1667, 0.2351], ["C", 0.1667, 0.6667, 0.2498], ["C", 0.3333, 0.0, 0.2498], ["C", 0.1667, 0.1667, 0.2498], ["C", 0.3333, 0.5, 0.2498], ["C", 0.5, 0.8333, 0.2498], ["C", 0.5, 0.3333, 0.2498], ["C", 0.6667, 0.6667, 0.2498], ["C", 0.8333, 0.0, 0.2498], ["C", 0.6667, 0.1667, 0.2498], ["C", 0.8333, 0.5, 0.2498], ["C", 0.0, 0.8333, 0.2498], ["C", 0.0, 0.3333, 0.2498], ["H", 0.1667, 0.6667, 0.2748], ["H", 0.3333, 0.0, 0.2748], ["H", 0.1667, 0.1667, 0.2748], ["H", 0.3333, 0.5, 0.2748], ["H", 0.5, 0.8333, 0.2748], ["H", 0.5, 0.3333, 0.2748], ["H", 0.6667, 0.6667, 0.2748], ["H", 0.8333, 0.0, 0.2748], ["H", 0.6667, 0.1667, 0.2748], ["H", 0.8333, 0.5, 0.2748], ["H", 0.0, 0.8333, 0.2748], ["H", 0.0, 0.3333, 0.2748], ["O", 0.2043, 0.6643, 0.9031], ["O", 0.7023, 0.7337, 0.9111], ["Ti", 0.9135, 0.8911, 0.7685], ["O", 0.4999, 0.521, 0.9626], ["Ti", 0.9883, 0.1778, 0.812], ["O", 0.9368, 0.756, 0.7917], ["O", 0.3631, 0.6823, 0.9621], ["O", 0.6305, 0.2001, 0.9001], ["O", 0.6809, 0.4431, 0.8543], ["O", 0.5974, 0.0191, 0.7367], ["O", 0.0643, 0.9064, 0.7468], ["O", 0.3542, 0.8665, 0.8544], ["Ti", 0.2511, 0.3197, 0.769], ["O", 0.35, 0.1922, 0.6793], ["O", 0.5109, 0.3854, 0.908], ["Ti", 0.11, 0.6521, 0.7071], ["O", 0.7616, 0.7467, 0.7399], ["Ti", 0.1259, 0.7927, 0.7678], ["O", 0.8355, 0.7024, 0.6784], ["Sc", 0.9728, 0.4252, 0.7634], ["O", 0.5406, 0.1473, 0.7992], ["O", 0.5005, 0.8464, 0.9089], ["O", 0.1608, 0.8222, 0.9608], ["O", 0.9877, 0.9965, 0.9633], ["O", 0.8946, 0.0164, 0.7316], ["O", 0.7801, 0.386, 0.7929], ["O", 0.8996, 0.2838, 0.7267], ["O", 0.9859, 0.6121, 0.739], ["O", 0.1162, 0.375, 0.7899], ["Sc", 0.787, 0.5774, 0.8153], ["O", 0.5132, 0.0083, 0.6792], ["O", 0.6264, 0.9933, 0.8249], ["O", 0.6325, 0.5119, 0.7821], ["O", 0.5108, 0.0198, 0.962], ["O", 0.5286, 0.7328, 0.8551], ["Sc", 0.6, 0.5943, 0.8736], ["O", 0.9842, 0.0092, 0.6783], ["O", 0.3192, 0.6578, 0.6794], ["O", 0.3739, 0.5232, 0.7836], ["Ti", 0.5541, 0.6216, 0.7596], ["Ti", 0.2492, 0.3792, 0.8652], ["O", 0.1623, 0.3467, 0.6777], ["Ti", 0.4929, 0.3405, 0.7007], ["Ti", 0.2494, 0.5817, 0.805], ["O", 0.0105, 0.5185, 0.9602], ["Ti", 0.5754, 0.3138, 0.7761], ["O", 0.8869, 0.2329, 0.8391], ["O", 0.4016, 0.1512, 0.8534], ["O", 0.1153, 0.1339, 0.7846], ["O", 0.3044, 0.1603, 0.9583], ["Ti", 0.5481, 0.2857, 0.8765], ["O", 0.2482, 0.9373, 0.7994], ["Sc", 0.6849, 0.178, 0.7088], ["O", 0.6652, 0.3225, 0.9619], ["O", 0.1733, 0.5276, 0.7295], ["O", 0.3812, 0.7749, 0.7971], ["O", 0.424, 0.42, 0.7335], ["O", 0.24, 0.5432, 0.848], ["O", 0.6487, 0.333, 0.6779], ["O", 0.1554, 0.8087, 0.6789], ["O", 0.1449, 0.2172, 0.8415], ["O", 0.2145, 0.2745, 0.9046], ["Ti", 0.3675, 0.7357, 0.8776], ["O", 0.4174, 0.4211, 0.8528], ["O", 0.6291, 0.7705, 0.7871], ["Ti", 0.3792, 0.4095, 0.9305], ["O", 0.1906, 0.3259, 0.9604], ["O", 0.9519, 0.6926, 0.9103], ["O", 0.4903, 0.4908, 0.6773], ["O", 0.8363, 0.6904, 0.9637], ["O", 0.6745, 0.8385, 0.6789], ["Ti", 0.4238, 0.9412, 0.8158], ["O", 0.7462, 0.7145, 0.8404], ["Ti", 0.6776, 0.8388, 0.8257], ["Ti", 0.6576, 0.1707, 0.9409], ["O", 0.5813, 0.2848, 0.7345], ["O", 0.1, 0.6111, 0.7922], ["O", 0.4667, 0.6726, 0.7285], ["O", 0.0392, 0.9776, 0.9087], ["Ti", 0.0876, 0.6708, 0.9322], ["O", 0.2571, 0.8075, 0.737], ["O", 0.3854, 0.2674, 0.787], ["O", 0.8331, 0.1608, 0.6768], ["O", 0.0011, 0.5115, 0.6775], ["Ti", 0.2997, 0.4945, 0.7094], ["O", 0.8134, 0.1687, 0.9605], ["O", 0.6666, 0.843, 0.9638], ["O", 0.8761, 0.9746, 0.8103], ["Sc", 0.2619, 0.1216, 0.8191], ["Ti", 0.7408, 0.1943, 0.8111], ["Ti", 0.5242, 0.7345, 0.9356], ["O", 0.1612, 0.2848, 0.7311], ["Ti", 0.1342, 0.1212, 0.935], ["O", 0.8516, 0.1864, 0.782], ["Ti", 0.8239, 0.8437, 0.7015], ["Ti", 0.9817, 0.1847, 0.7091], ["O", 0.4028, 0.5608, 0.9058], ["Ti", 0.8826, 0.8004, 0.9278], ["Sc", 0.4525, 0.8555, 0.7162]]}, "structure_after_r2scan": {"lattice_angstrom": [[9.228, 5.328, 0.0], [-9.228, 5.328, 0.0], [0.0, 0.0, 42.84]], "sites_fractional": [["Si", 0.9993, 0.4988, 0.6395], ["Si", 0.1642, 0.8269, 0.6413], ["Si", 0.998, 0.9995, 0.6395], ["Si", 0.1648, 0.3336, 0.6392], ["Si", 0.3296, 0.6629, 0.6403], ["Si", 0.3332, 0.1658, 0.64], ["Si", 0.4976, 0.4967, 0.6388], ["Si", 0.6657, 0.8322, 0.6398], ["Si", 0.5008, 0.9994, 0.6411], ["Si", 0.6651, 0.333, 0.6391], ["Si", 0.8337, 0.6703, 0.6403], ["Si", 0.8332, 0.1637, 0.6385], ["C", 0.166, 0.6643, 0.6246], ["C", 0.3319, 0.9976, 0.6269], ["C", 0.1663, 0.1662, 0.6259], ["C", 0.3324, 0.4991, 0.6251], ["C", 0.4981, 0.8313, 0.6263], ["C", 0.4986, 0.3314, 0.6243], ["C", 0.6647, 0.6651, 0.6255], ["C", 0.8314, 0.997, 0.6242], ["C", 0.6663, 0.1663, 0.6253], ["C", 0.8323, 0.5013, 0.6261], ["C", 0.0014, 0.8341, 0.6256], ["C", 0.9984, 0.332, 0.6246], ["Si", 0.1667, 0.6663, 0.581], ["Si", 0.3328, 0.9993, 0.5818], ["Si", 0.1666, 0.1663, 0.5812], ["Si", 0.333, 0.5, 0.5809], ["Si", 0.4995, 0.8328, 0.5815], ["Si", 0.4996, 0.3328, 0.5806], ["Si", 0.6663, 0.6664, 0.5811], ["Si", 0.8327, 0.9991, 0.5807], ["Si", 0.6664, 0.1665, 0.5811], ["Si", 0.8332, 0.5005, 0.5813], ["Si", 0.0005, 0.8334, 0.5813], ["Si", 0.9998, 0.3333, 0.5808], ["C", 0.1667, 0.5, 0.5664], ["C", 0.3333, 0.8333, 0.5664], ["C", 0.1667, 1.0, 0.5664], ["C", 0.3333, 0.3333, 0.5664], ["C", 0.5, 0.6667, 0.5664], ["C", 0.5, 0.1667, 0.5664], ["C", 0.6667, 0.5, 0.5664], ["C", 0.8333, 0.8333, 0.5664], ["C", 0.6667, 1.0, 0.5664], ["C", 0.8333, 0.3333, 0.5664], ["C", 0.0, 0.6667, 0.5664], ["C", 0.0, 0.1667, 0.5664], ["Si", 0.1667, 0.5, 0.5221], ["Si", 0.3333, 0.8333, 0.5221], ["Si", 0.1667, 1.0, 0.5221], ["Si", 0.3333, 0.3333, 0.5221], ["Si", 0.5, 0.6667, 0.5221], ["Si", 0.5, 0.1667, 0.5221], ["Si", 0.6667, 0.5, 0.5221], ["Si", 0.8333, 0.8333, 0.5221], ["Si", 0.6667, 1.0, 0.5221], ["Si", 0.8333, 0.3333, 0.5221], ["Si", 0.0, 0.6667, 0.5221], ["Si", 0.0, 0.1667, 0.5221], ["C", 0.1667, 0.6667, 0.5074], ["C", 0.3333, 0.0, 0.5074], ["C", 0.1667, 0.1667, 0.5074], ["C", 0.3333, 0.5, 0.5074], ["C", 0.5, 0.8333, 0.5074], ["C", 0.5, 0.3333, 0.5074], ["C", 0.6667, 0.6667, 0.5074], ["C", 0.8333, 0.0, 0.5074], ["C", 0.6667, 0.1667, 0.5074], ["C", 0.8333, 0.5, 0.5074], ["C", 0.0, 0.8333, 0.5074], ["C", 0.0, 0.3333, 0.5074], ["Si", 0.1667, 0.6667, 0.4634], ["Si", 0.3333, 0.0, 0.4634], ["Si", 0.1667, 0.1667, 0.4634], ["Si", 0.3333, 0.5, 0.4634], ["Si", 0.5, 0.8333, 0.4634], ["Si", 0.5, 0.3333, 0.4634], ["Si", 0.6667, 0.6667, 0.4634], ["Si", 0.8333, 0.0, 0.4634], ["Si", 0.6667, 0.1667, 0.4634], ["Si", 0.8333, 0.5, 0.4634], ["Si", 0.0, 0.8333, 0.4634], ["Si", 0.0, 0.3333, 0.4634], ["C", 1.0, 0.5, 0.4488], ["C", 0.1667, 0.8333, 0.4488], ["C", 0.0, 0.0, 0.4488], ["C", 0.1667, 0.3333, 0.4488], ["C", 0.3333, 0.6667, 0.4488], ["C", 0.3333, 0.1667, 0.4488], ["C", 0.5, 0.5, 0.4488], ["C", 0.6667, 0.8333, 0.4488], ["C", 0.5, 1.0, 0.4488], ["C", 0.6667, 0.3333, 0.4488], ["C", 0.8333, 0.6667, 0.4488], ["C", 0.8333, 0.1667, 0.4488], ["Si", 1.0, 0.5, 0.4046], ["Si", 0.1667, 0.8333, 0.4046], ["Si", 0.0, 0.0, 0.4046], ["Si", 0.1667, 0.3333, 0.4046], ["Si", 0.3333, 0.6667, 0.4046], ["Si", 0.3333, 0.1667, 0.4046], ["Si", 0.5, 0.5, 0.4046], ["Si", 0.6667, 0.8333, 0.4046], ["Si", 0.5, 1.0, 0.4046], ["Si", 0.6667, 0.3333, 0.4046], ["Si", 0.8333, 0.6667, 0.4046], ["Si", 0.8333, 0.1667, 0.4046], ["C", 0.1667, 0.6667, 0.3899], ["C", 0.3333, 0.0, 0.3899], ["C", 0.1667, 0.1667, 0.3899], ["C", 0.3333, 0.5, 0.3899], ["C", 0.5, 0.8333, 0.3899], ["C", 0.5, 0.3333, 0.3899], ["C", 0.6667, 0.6667, 0.3899], ["C", 0.8333, 0.0, 0.3899], ["C", 0.6667, 0.1667, 0.3899], ["C", 0.8333, 0.5, 0.3899], ["C", 0.0, 0.8333, 0.3899], ["C", 0.0, 0.3333, 0.3899], ["H", 0.1667, 0.6667, 0.3649], ["H", 0.3333, 0.0, 0.3649], ["H", 0.1667, 0.1667, 0.3649], ["H", 0.3333, 0.5, 0.3649], ["H", 0.5, 0.8333, 0.3649], ["H", 0.5, 0.3333, 0.3649], ["H", 0.6667, 0.6667, 0.3649], ["H", 0.8333, 0.0, 0.3649], ["H", 0.6667, 0.1667, 0.3649], ["H", 0.8333, 0.5, 0.3649], ["H", 0.0, 0.8333, 0.3649], ["H", 0.0, 0.3333, 0.3649], ["Si", 0.0026, 0.5016, 0.9986], ["Si", 0.1663, 0.8311, 0.9991], ["Si", 0.9972, 0.9988, 0.002], ["Si", 0.1716, 0.3326, 0.9981], ["Si", 0.3384, 0.669, 0.9999], ["Si", 0.3288, 0.164, 0.9979], ["Si", 0.5016, 0.5043, 0.0008], ["Si", 0.6679, 0.8361, 0.0017], ["Si", 0.5014, 0.0022, 0.0001], ["Si", 0.6673, 0.3336, 0.0], ["Si", 0.8341, 0.6696, 0.0011], ["Si", 0.8322, 0.1676, 0.999], ["C", 0.1691, 0.6668, 0.014], ["C", 0.3325, 0.0002, 0.0131], ["C", 0.1664, 0.1658, 0.0146], ["C", 0.3335, 0.5002, 0.0146], ["C", 0.5011, 0.8362, 0.0152], ["C", 0.498, 0.3329, 0.0128], ["C", 0.6672, 0.6682, 0.0156], ["C", 0.8332, 0.0027, 0.0151], ["C", 0.6675, 0.1682, 0.0153], ["C", 0.8346, 0.5009, 0.0139], ["C", 0.0021, 0.8341, 0.0152], ["C", 0.0027, 0.3337, 0.0124], ["Si", 0.1671, 0.6666, 0.0583], ["Si", 0.3328, 0.0, 0.0581], ["Si", 0.167, 0.1667, 0.0586], ["Si", 0.3327, 0.4997, 0.0586], ["Si", 0.4999, 0.8339, 0.0589], ["Si", 0.499, 0.3326, 0.0581], ["Si", 0.6665, 0.6667, 0.0592], ["Si", 0.833, 0.0008, 0.059], ["Si", 0.667, 0.1667, 0.0588], ["Si", 0.8337, 0.4999, 0.0584], ["Si", 0.0008, 0.8334, 0.0589], ["Si", 0.0007, 0.3333, 0.0577], ["C", 0.1667, 0.5, 0.0733], ["C", 0.3333, 0.8333, 0.0733], ["C", 0.1667, 1.0, 0.0733], ["C", 0.3333, 0.3333, 0.0733], ["C", 0.5, 0.6667, 0.0733], ["C", 0.5, 0.1667, 0.0733], ["C", 0.6667, 0.5, 0.0733], ["C", 0.8333, 0.8333, 0.0733], ["C", 0.6667, 1.0, 0.0733], ["C", 0.8333, 0.3333, 0.0733], ["C", 0.0, 0.6667, 0.0733], ["C", 0.0, 0.1667, 0.0733], ["Si", 0.1667, 0.5, 0.1175], ["Si", 0.3333, 0.8333, 0.1175], ["Si", 0.1667, 1.0, 0.1175], ["Si", 0.3333, 0.3333, 0.1175], ["Si", 0.5, 0.6667, 0.1175], ["Si", 0.5, 0.1667, 0.1175], ["Si", 0.6667, 0.5, 0.1175], ["Si", 0.8333, 0.8333, 0.1175], ["Si", 0.6667, 1.0, 0.1175], ["Si", 0.8333, 0.3333, 0.1175], ["Si", 0.0, 0.6667, 0.1175], ["Si", 0.0, 0.1667, 0.1175], ["C", 0.1667, 0.6667, 0.1323], ["C", 0.3333, 0.0, 0.1323], ["C", 0.1667, 0.1667, 0.1323], ["C", 0.3333, 0.5, 0.1323], ["C", 0.5, 0.8333, 0.1323], ["C", 0.5, 0.3333, 0.1323], ["C", 0.6667, 0.6667, 0.1323], ["C", 0.8333, 0.0, 0.1323], ["C", 0.6667, 0.1667, 0.1323], ["C", 0.8333, 0.5, 0.1323], ["C", 0.0, 0.8333, 0.1323], ["C", 0.0, 0.3333, 0.1323], ["Si", 0.1667, 0.6667, 0.1763], ["Si", 0.3333, 0.0, 0.1763], ["Si", 0.1667, 0.1667, 0.1763], ["Si", 0.3333, 0.5, 0.1763], ["Si", 0.5, 0.8333, 0.1763], ["Si", 0.5, 0.3333, 0.1763], ["Si", 0.6667, 0.6667, 0.1763], ["Si", 0.8333, 0.0, 0.1763], ["Si", 0.6667, 0.1667, 0.1763], ["Si", 0.8333, 0.5, 0.1763], ["Si", 0.0, 0.8333, 0.1763], ["Si", 0.0, 0.3333, 0.1763], ["C", 1.0, 0.5, 0.1909], ["C", 0.1667, 0.8333, 0.1909], ["C", 0.0, 0.0, 0.1909], ["C", 0.1667, 0.3333, 0.1909], ["C", 0.3333, 0.6667, 0.1909], ["C", 0.3333, 0.1667, 0.1909], ["C", 0.5, 0.5, 0.1909], ["C", 0.6667, 0.8333, 0.1909], ["C", 0.5, 1.0, 0.1909], ["C", 0.6667, 0.3333, 0.1909], ["C", 0.8333, 0.6667, 0.1909], ["C", 0.8333, 0.1667, 0.1909], ["Si", 1.0, 0.5, 0.2351], ["Si", 0.1667, 0.8333, 0.2351], ["Si", 0.0, 0.0, 0.2351], ["Si", 0.1667, 0.3333, 0.2351], ["Si", 0.3333, 0.6667, 0.2351], ["Si", 0.3333, 0.1667, 0.2351], ["Si", 0.5, 0.5, 0.2351], ["Si", 0.6667, 0.8333, 0.2351], ["Si", 0.5, 1.0, 0.2351], ["Si", 0.6667, 0.3333, 0.2351], ["Si", 0.8333, 0.6667, 0.2351], ["Si", 0.8333, 0.1667, 0.2351], ["C", 0.1667, 0.6667, 0.2498], ["C", 0.3333, 0.0, 0.2498], ["C", 0.1667, 0.1667, 0.2498], ["C", 0.3333, 0.5, 0.2498], ["C", 0.5, 0.8333, 0.2498], ["C", 0.5, 0.3333, 0.2498], ["C", 0.6667, 0.6667, 0.2498], ["C", 0.8333, 0.0, 0.2498], ["C", 0.6667, 0.1667, 0.2498], ["C", 0.8333, 0.5, 0.2498], ["C", 0.0, 0.8333, 0.2498], ["C", 0.0, 0.3333, 0.2498], ["H", 0.1667, 0.6667, 0.2748], ["H", 0.3333, 0.0, 0.2748], ["H", 0.1667, 0.1667, 0.2748], ["H", 0.3333, 0.5, 0.2748], ["H", 0.5, 0.8333, 0.2748], ["H", 0.5, 0.3333, 0.2748], ["H", 0.6667, 0.6667, 0.2748], ["H", 0.8333, 0.0, 0.2748], ["H", 0.6667, 0.1667, 0.2748], ["H", 0.8333, 0.5, 0.2748], ["H", 0.0, 0.8333, 0.2748], ["H", 0.0, 0.3333, 0.2748], ["O", 0.2062, 0.651, 0.9032], ["O", 0.7053, 0.7203, 0.9107], ["Ti", 0.9381, 0.8918, 0.7679], ["O", 0.5014, 0.5184, 0.9622], ["Ti", 0.991, 0.1587, 0.8114], ["O", 0.9468, 0.7451, 0.7904], ["O", 0.3629, 0.6776, 0.9619], ["O", 0.6363, 0.1915, 0.9], ["O", 0.6846, 0.426, 0.8531], ["O", 0.6105, 0.0035, 0.7349], ["O", 0.0836, 0.8977, 0.7461], ["O", 0.3581, 0.847, 0.8544], ["Ti", 0.2562, 0.3038, 0.7684], ["O", 0.3488, 0.1822, 0.679], ["O", 0.5138, 0.3734, 0.9075], ["Ti", 0.1186, 0.6439, 0.706], ["O", 0.7688, 0.7424, 0.7402], ["Ti", 0.137, 0.7772, 0.7672], ["O", 0.8353, 0.6968, 0.6783], ["Sc", 0.9801, 0.4137, 0.7631], ["O", 0.548, 0.1311, 0.7983], ["O", 0.5032, 0.8289, 0.9084], ["O", 0.1602, 0.8183, 0.9606], ["O", 0.9874, 0.9939, 0.9636], ["O", 0.9078, 0.0088, 0.7316], ["O", 0.7872, 0.3717, 0.792], ["O", 0.9032, 0.2715, 0.727], ["O", 0.996, 0.6024, 0.7388], ["O", 0.1205, 0.3549, 0.7897], ["Sc", 0.7949, 0.5646, 0.8141], ["O", 0.5146, 0.0026, 0.679], ["O", 0.6331, 0.9789, 0.8251], ["O", 0.6385, 0.4963, 0.7808], ["O", 0.5116, 0.0167, 0.9617], ["O", 0.5325, 0.7143, 0.8547], ["Sc", 0.6045, 0.5797, 0.8736], ["O", 0.9839, 0.003, 0.6779], ["O", 0.321, 0.6518, 0.6793], ["O", 0.377, 0.5051, 0.7826], ["Ti", 0.565, 0.6108, 0.7587], ["Ti", 0.2511, 0.3583, 0.8644], ["O", 0.1624, 0.3379, 0.6775], ["Ti", 0.4931, 0.3269, 0.7004], ["Ti", 0.2581, 0.5646, 0.8049], ["O", 0.0116, 0.5131, 0.9603], ["Ti", 0.5788, 0.2957, 0.7759], ["O", 0.8943, 0.2163, 0.8389], ["O", 0.4092, 0.1343, 0.8522], ["O", 0.1152, 0.1102, 0.7833], ["O", 0.3076, 0.1572, 0.9585], ["Ti", 0.5517, 0.2724, 0.8759], ["O", 0.2565, 0.9201, 0.7992], ["Sc", 0.6872, 0.167, 0.7084], ["O", 0.6651, 0.3206, 0.9617], ["O", 0.1775, 0.5138, 0.7288], ["O", 0.3874, 0.7582, 0.7973], ["O", 0.4258, 0.4045, 0.7333], ["O", 0.2438, 0.5229, 0.8477], ["O", 0.6508, 0.3283, 0.6778], ["O", 0.1569, 0.8015, 0.6789], ["O", 0.1498, 0.1957, 0.8405], ["O", 0.2178, 0.2626, 0.9044], ["Ti", 0.3696, 0.7156, 0.8786], ["O", 0.4216, 0.4032, 0.853], ["O", 0.6233, 0.7485, 0.788], ["Ti", 0.3817, 0.397, 0.9305], ["O", 0.1929, 0.3215, 0.9601], ["O", 0.9557, 0.6809, 0.9105], ["O", 0.4863, 0.4793, 0.6775], ["O", 0.8354, 0.6839, 0.9636], ["O", 0.6742, 0.8337, 0.679], ["Ti", 0.4306, 0.9234, 0.8166], ["O", 0.7515, 0.6976, 0.8398], ["Ti", 0.6812, 0.8207, 0.8258], ["Ti", 0.6605, 0.169, 0.9415], ["O", 0.5772, 0.2639, 0.7341], ["O", 0.1092, 0.5945, 0.7916], ["O", 0.473, 0.6572, 0.7276], ["O", 0.0435, 0.9665, 0.9095], ["Ti", 0.0929, 0.6643, 0.9327], ["O", 0.2681, 0.7934, 0.7362], ["O", 0.3884, 0.2501, 0.7866], ["O", 0.8362, 0.1563, 0.6765], ["O", 0.0033, 0.5031, 0.6774], ["Ti", 0.3042, 0.4809, 0.7091], ["O", 0.8161, 0.1666, 0.9605], ["O", 0.6672, 0.8374, 0.9636], ["O", 0.8792, 0.9565, 0.8095], ["Sc", 0.2661, 0.1011, 0.8188], ["Ti", 0.7474, 0.1808, 0.8114], ["Ti", 0.5244, 0.7197, 0.9369], ["O", 0.1655, 0.2722, 0.7307], ["Ti", 0.1343, 0.1114, 0.9358], ["O", 0.8542, 0.1677, 0.7822], ["Ti", 0.8243, 0.8369, 0.7014], ["Ti", 0.9869, 0.1761, 0.7081], ["O", 0.4059, 0.548, 0.9058], ["Ti", 0.885, 0.7889, 0.9276], ["Sc", 0.4629, 0.8423, 0.7141]]}, "definitions": "The barrier for holes is the channel's valence edge less the insulator's, and that for electrons is the insulator's conduction edge less the channel's. By our own rule, the glass's valence edge passes over one filled level for every 20 anions, which in oxides usually puts it 0.2 to 0.7 eV under the highest, and with nitrogen can put it further. Its conduction edge passes over up to as many empty levels that are spread over fewer than ten atoms.", "run_times": ["r²SCAN and HSE06 on the channel's crystal (8 atoms): 8 s on 16 vCPUs (Intel Xeon).", "melt, quench and vibrations of the glass with PET-MAD, 6 runs (116 atoms): 2,890 to 3,212 s each on 4 vCPUs (AMD EPYC).", "r²SCAN relaxation of the glass in the DFT code, 6 runs (116 atoms): 188 to 432 s each on 16 vCPUs (AMD EPYC, Intel Xeon).", "levels of the glass in the DFT code, once with HSE06 and twice with dielectric-dependent PBE0, 6 runs (116 atoms): 326 to 582 s each on 16 vCPUs (AMD EPYC, Intel Xeon).", "melt and quench of the insulator on the channel with PET-MAD, 10 runs (267 atoms): 1,107 to 2,271 s each on 16 vCPUs (AMD EPYC, Intel Xeon).", "r²SCAN relaxation of the stack in the DFT code, 10 runs (363 atoms): 186 to 449 s each on 16 vCPUs (Intel Xeon)."]}